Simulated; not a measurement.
{"formula": "FeTe2O5", "space_group": "Pna2_1", "property": "relaxed structure and formation energy", "method": {"name": "r²SCAN+U (U = 2.5 eV on Fe)", "program": "our DFT code", "known_error": "On oxides and halides with a U in our tests, it missed measured formation enthalpies by 0.03 eV per atom and volumes by 1% on average. Its competing phases and elements may have used any of our builds. Put on one zero, their energies agreed within 0.13 meV per atom in nine of ten, but about one magnetic run in fifty ended in another state."}, "notes": ["A learned potential took the relaxation's first steps, and DFT finished it. No distortion of lower symmetry was looked for, except any that an order of spins or orbitals brings, so the crystal may be unstable against one.", "The values with spin–orbit coupling rest on a further run, with no atom moved and the spins started along c. All the others leave it out. In our tests on six compounds, our DFT code and VASP differed by 0.01 eV per atom on average in the coupling's effect on the formation energy.", "The hull is built from a list of measured and predicted phases of these elements, in the same method. Most of those were relaxed by a learned potential and then loosely by DFT, which in a few left the potential's cell as it was.", "The energies of the metals with a U, and of O₂, F₂ and Cl₂, each have a shift that is fitted to measured formation enthalpies.", "A label such as Te1 counts that element's sites, in the structure's order.", "The formation energy is relative to Fe's fitted energy, trigonal Te and O₂'s fitted energy.", "In our tests on oxides, the gap in r²SCAN with a U missed measured ones by 0.5 eV on average, and was about as often too wide as too narrow.", "r²SCAN+U can choose the wrong magnetic order, or give one to a crystal that really has none.", "With a U, an order of the d orbitals can distort a crystal far more than it really does."], "caution": "Some of these results are doubtful; see the notes after them.", "structure": {"cell": {"a": 6.105, "b": 10.836, "c": 7.277}, "sites": [["Fe", "4a", 0.2485, 0.1936, 0], ["Te", "4a", 0.0116, 0.4059, 0.363], ["Te", "4a", 0.0143, 0.9046, 0.1297], ["O", "4a", 0.0533, 0.3199, 0.1428], ["O", "4a", 0.0536, 0.8181, 0.3475], ["O", "4a", 0.1792, 0.545, 0.3065], ["O", "4a", 0.1861, 0.0422, 0.1897], ["O", "4a", 0.2488, 0.815, 0.9935]], "relaxed_in": "r²SCAN+U (U = 2.5 eV on Fe)", "before_relaxation": {"source": "a calculated one from the Alexandria database", "space_group": "Pbcn", "cell": {"a": 7.367, "b": 11.005, "c": 6.162}, "sites": [["Fe", "4c", 0, 0.0584, 0.25], ["Te", "8d", 0.1363, 0.3457, 0.0149], ["O", "4c", 0, 0.4372, 0.25], ["O", "8d", 0.1441, 0.0693, 0.555], ["O", "8d", 0.1933, 0.2072, 0.1854]]}}, "values": {"formation_energy_eV_per_atom": -1.27, "energy_above_hull_meV_per_atom": 23, "band_gap_eV": 1.86, "gap_is_direct": true, "least_direct_gap_eV": 1.86, "density_g_per_cm3": 5.4, "volume_Å3_per_atom": 15.04, "magnetic_order": "antiferromagnetic", "kind_of_order_is_decided_in_this_method": true, "net_moment_μB_per_formula_unit": 0.0, "formation_energy_with_spin_orbit_eV_per_atom": -1.256, "band_gap_with_spin_orbit_eV": 1.81, "dimensions_of_bonding": 3, "is_polar": true, "nearest_neighbours_Å": {"Te–O": 1.86, "Fe–O": 2.09}, "neighbours": {"Fe": "6 O at 2.09 to 2.18 Å [FeO₆ octahedron, angles 78 to 107°]", "Te1 and Te2": "4 O (3 at 1.86 to 2.00 and 1 at 2.42 to 2.48 Å) [TeO₃ trigonal pyramid]", "O1 and O2": "1 Te at 1.86 to 1.87 Å and 2 Fe at 2.09 to 2.16 Å", "O3 and O4": "2 Te (1 at 1.87 and 1 at 2.42 to 2.48 Å) and 1 Fe at 2.18 Å", "O5": "2 Te at 1.99 and 2.00 Å (121° apart)"}, "shortest_distances_of_other_pairs_Å": {"Fe–Fe": 3.29}, "lowest_mixture_of_other_formulas": [{"formula": "Fe2Te4O11", "space_group": "P2_1/c", "share_of_atoms": 0.93, "formation_energy_eV_per_atom": -1.319, "structure_is_from": "the Materials Project"}, {"formula": "Fe2O3", "space_group": "R-3c", "share_of_atoms": 0.039, "formation_energy_eV_per_atom": -1.703, "structure_is_from": "the Materials Project"}, {"formula": "Te", "share_of_atoms": 0.031}], "energy_above_that_mixture_meV_per_atom": 23}, "notes_on_the_results": {"notes": ["The crystal's relaxation began in space group Pbcn with 32 atoms in the primitive cell, and didn't keep that symmetry.", "Through its 6 O, Fe shares edges with 2 Fe and 2 Te, and corners with 4 Te. Through its 4 O, each Te shares an edge with 1 Fe, and corners with 2 Fe and 3 Te (Te–O–Te 121 to 140°).", "Another structure of this formula, one from Alexandria in space group Pbcn, is level with the crystal, and has nearly the same volume.", "Occupations of the d shells' natural orbitals, out of 1 for each spin, with U = 2.5 eV on Fe: Fe, majority 1.00 × 3, 0.99 × 2 and minority 0.98, 0.10, 0.08, 0.04, 0.03.", "The electrons with a U may settle in several states, and this is the lowest that a search found in this cell. The orbitals with a U have less symmetry than the starting structure, and the atoms were free to follow.", "The band gap is direct, at Γ. The valence bands are as high at a point near k = (0.2, 0, 0.08), to within 0.01 eV. Here k is in the reciprocal axes of the conventional cell."]}, "run_times": {"relaxation_and_ground_state": ["The learned potential PET-OMat, first guess at the structure, which DFT may not use (32 atoms): 16 s on 4 vCPUs (AMD EPYC).", "Our DFT code, r²SCAN+U single point, 10 runs (32 atoms): from 24 s (24 k-points, light settings) to 99 s (24 k-points, spin-polarised) on 4 vCPUs (AMD EPYC), summing to 10 min.", "Our DFT code, r²SCAN+U single point, 12 runs (spin-polarised, light settings): from 20 s (32 atoms, 24 k-points) to 45 s (64 atoms, 16 k-points) on 16 vCPUs (AMD EPYC), summing to 6.0 min.", "Our DFT code, r²SCAN+U search for the lowest filling of the orbitals, 3 runs (32 atoms, 8 k-points, spin-polarised, light settings): 1.8 to 25 min each on 4 vCPUs (AMD EPYC), summing to 40 min.", "Our DFT code, r²SCAN+U relaxation, 6 runs (32 atoms, spin-polarised): from 33 s (24 k-points, 2 steps) to 4.6 min (90 k-points, 5 steps) on 16 vCPUs (AMD EPYC), summing to 11 min.", "Our DFT code, r²SCAN+U single point with band energies, 3 runs (32 atoms, spin-polarised): from 33 s (18 k-points, bands at 17 k-points) to 2.0 min (90 k-points, bands at 75 k-points) on 16 vCPUs (AMD EPYC), summing to 3.5 min.", "Our DFT code, r²SCAN+U+SOC single point with band energies (32 atoms, 18 k-points, bands at 17 k-points): 80 s on 16 vCPUs (AMD EPYC).", "Together these used 9.2 vCPU-hours."]}}